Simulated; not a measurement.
{"formula": "ZnCr2O7", "space_group": "P2_1", "property": "dielectric response", "method": {"name": "r²SCAN perturbation theory, at 0 K", "program": "dft", "known_error": "In our tests against measurements, in r²SCAN, electronic permittivities under 5, in transition metals' compounds, were typically 10% off (4 crystals), and static ones under 20 were 4% off (85, mostly measured at room temperature)."}, "notes": ["The indices and the reflectance, at normal incidence, hold well below the gap and above the vibrations, and the polarisability is by Clausius and Mossotti's relation. A single permittivity is a mean over directions, and the single index and the reflectance follow from the mean electronic permittivity. The principal indices are listed lowest first, and the birefringence is their spread.", "Tensors have x along a and y in the plane of a and b, and a Born tensor is that of the atom at its site's listed position, with a row for each direction of the field. An element's sites are numbered in the structure's order.", "The listed frequencies are harmonic, at Γ and transverse, with each degenerate set given once. Stability away from Γ wasn't calculated.", "The static permittivity is for a cell that keeps its shape, so it leaves out any part from a piezoelectric strain.", "The remaining notes are on the crystal's structure and ground state.", "In a chromate or an alkali metal's vanadate, the gap in r²SCAN can be too wide, as four were by 15 to 23% in our tests."], "caution": "The crystal's structure or ground state is in some doubt; see the notes after the results.", "structure": {"cell": {"a": 6.344, "b": 8.039, "c": 6.43, "beta": 102.32}, "sites": [["Zn", "2a", -0.0373, 0, 0.3505], ["Cr", "2a", 0.0721, 0.9154, 0.8497], ["Cr", "2a", 0.4414, 0.9986, 0.2565], ["O", "2a", 0.0547, 0.7337, 0.7392], ["O", "2a", 0.0014, 0.0565, 0.668], ["O", "2a", 0.0742, 0.4267, -0.0243], ["O", "2a", 0.2636, 0.9302, 0.3863], ["O", "2a", 0.3234, 0.4094, 0.6625], ["O", "2a", 0.3353, 0.9484, 0.9877], ["O", "2a", 0.4612, 0.1923, 0.2747]], "relaxed_in": "r²SCAN", "starting_structure": "a calculated one from the Alexandria database"}, "values": {"static_permittivity": 6.62, "electronic_permittivity": 3.33, "ionic_permittivity": 3.29, "refractive_index": 1.82, "principal_refractive_indices": [1.73, 1.808, 1.931], "birefringence": 0.202, "reflectance_below_the_gap": 0.085, "electronic_polarisability_Å3_per_formula_unit": 16.7, "static_permittivity_tensor": [[6.43, 0, 0.04], [0, 4.59, 0], [0.04, 0, 8.83]], "electronic_permittivity_tensor": [[3.46, 0, 0.23], [0, 2.99, 0], [0.23, 0, 3.53]], "born_charges_e": [{"site": "Zn", "mean": 2.76, "tensor": [[3.08, 0.06, -0.23], [0.01, 2.12, -0.36], [-0.15, 0.27, 3.07]]}, {"site": "Cr1", "mean": 3.42, "tensor": [[3.11, 0.14, 0.3], [0.04, 3.28, 0.48], [1.08, -0.34, 3.86]]}, {"site": "Cr2", "mean": 3.26, "tensor": [[3.77, 0.06, 1.11], [0.13, 2.49, 0.36], [0.31, 0.15, 3.53]]}, {"site": "O1", "mean": -1.49, "tensor": [[-0.62, -0.15, -0.05], [0.07, -2.94, -1.09], [0, -0.9, -0.9]]}, {"site": "O2", "mean": -1.49, "tensor": [[-0.56, 0.09, -0.23], [0.05, -1.3, 1.23], [-0.2, 1.21, -2.61]]}, {"site": "O3", "mean": -1.07, "tensor": [[-1.38, -0.11, 1.07], [-0.2, -0.42, 0.53], [0.73, 0.18, -1.42]]}, {"site": "O4", "mean": -1.29, "tensor": [[-2.15, -0.52, 0.7], [-0.3, -0.54, 0.22], [0.82, 0.17, -1.17]]}, {"site": "O5", "mean": -1.56, "tensor": [[-3.16, -0.78, -0.74], [-0.41, -0.62, -0.17], [-0.67, -0.17, -0.91]]}, {"site": "O6", "mean": -1.79, "tensor": [[-1.9, -0.5, -1.85], [-0.5, -0.42, -0.83], [-1.89, -0.68, -3.04]]}, {"site": "O7", "mean": -0.75, "tensor": [[-0.19, -0.25, -0.08], [-0.1, -1.65, -0.09], [-0.02, -0.24, -0.41]]}], "infrared_active_frequencies_cm-1": [30, 35, 40, 63, 72, 77, 81, 97, 99, 115, 118, 126, 131, 140, 161, 171, 181, 217, 225, 238, 243, 246, 246, 284, 284, 329, 332, 353, 354, 356, 367, 367, 375, 378, 382, 414, 417, 418, 420, 455, 459, 585, 587, 774, 778, 919, 929, 934, 937, 954, 958, 976, 982, 988, 1031, 1064, 1079], "permittivity_that_each_adds": [0.0, 0.11, 0.06, 0.14, 0.0, 0.03, 0.37, 0.01, 0.06, 0.46, 0.0, 0.09, 0.02, 0.44, 0.03, 0.03, 0.15, 0.03, 0.12, 0.02, 0.01, 0.01, 0.06, 0.05, 0.0, 0.0, 0.0, 0.04, 0.0, 0.0, 0.0, 0.07, 0.0, 0.01, 0.0, 0.01, 0.0, 0.0, 0.05, 0.01, 0.01, 0.02, 0.0, 0.0, 0.36, 0.05, 0.02, 0.0, 0.14, 0.04, 0.02, 0.0, 0.05, 0.04, 0.01, 0.02, 0.0], "other_optical_frequencies_cm-1": [], "highest_polar_longitudinal_frequency_cm-1": 1085}, "ground_state": {"method": "r²SCAN", "program": "dft", "energy_above_hull_meV_per_atom": 49, "magnetic_order": "none"}, "notes_on_the_results": {"notes": ["Of the 3.29 that the ions add to the mean permittivity, 0.46 comes from the vibration at 115 cm⁻¹ (kinetic energy 43% O, 37% Zn and 19% Cr), 0.44 from that at 140 cm⁻¹ (47% Zn, 39% O and 14% Cr) and 0.37 from that at 81 cm⁻¹ (73% O, 14% Cr and 12% Zn). The lowest vibration that adds 0.1 or more is at 35 cm⁻¹ (72% O, 15% Zn and 12% Cr), and adds 0.11. The polar vibrations' mean frequency, weighted by what each adds and taken over inverse squares, is 102 cm⁻¹.", "The lowest optical vibration's kinetic energy is 49% O, 29% Zn and 22% Cr, and the highest one's 72% O and 28% Cr.", "The remaining notes are on the crystal's structure and ground state.", "The crystal's relaxation moved far from the starting structure."]}, "run_times": {"this_property": ["r²SCAN DFPT Γ-point phonons, permittivity and Born charges with their ground state (20 atoms, 60 k-points, further k-points of its own for the field's response): 1.9 min on 16 vCPUs (Intel Xeon)."]}}